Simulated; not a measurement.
{"formula": "VCl3·6H2O", "space_group": "P2_1/c", "property": "effective masses", "method": {"name": "r²SCAN+U+rVV10 without spin–orbit coupling or phonons, as the bare bands' conductivity masses, averaged over each edge's carriers at 300 K", "program": "The DFT code and BoltzTraP2 26.3.1"}, "notes": ["A carrier's mass is the harmonic mean over directions.", "The distance to the next band is the least at one k-point, among the states within 0.1 eV of the edge.", "A density-of-states mass is that of one band with both spins which would hold as many carriers.", "The moments are held in their order, which a real crystal may have lost at 300 K. Another order, even of nearly the same energy, can halve or double a heavy mass.", "Values are capped at 50 mₑ. A heavier mass is only rough, and the interpolation's noise can make it far too light.", "These masses can depend strongly on the U, and with the same U two codes differed by a quarter in one of our tests. Real carriers in such a crystal may hop as small polarons, which are left out.", "Coordinates of k are in the reciprocal axes of the conventional cell.", "The remaining notes are on the crystal's structure and ground state.", "In our tests on oxides, the gap in r²SCAN with a U missed measured ones by 0.5 eV on average, and was about as often too wide as too narrow.", "r²SCAN+U+rVV10 can choose the wrong magnetic order, or give one to a crystal that really has none."], "caution": "Some of these results are doubtful; see the notes after them.", "structure": {"cell": {"a": 6.44, "b": 6.236, "c": 11.555, "beta": 97.56}, "sites": [["V", "2a", 0, 0, 0], ["O", "4e", 0.0869, 0.2266, 0.4299], ["O", "4e", 0.1782, 0.6626, 0.4012], ["O", "4e", 0.2055, 0.4995, 0.1972], ["H", "4e", 0.0112, 0.6291, 0.1185], ["H", "4e", 0.1989, 0.6018, 0.3233], ["H", "4e", 0.208, 0.1579, 0.6944], ["H", "4e", 0.2242, 0.1579, 0.4505], ["H", "4e", 0.3052, 0.7388, 0.4343], ["H", "4e", 0.3307, 0.5416, 0.1638], ["Cl", "2d", 0.5, 0, 0.5], ["Cl", "4e", 0.2835, 0.014, 0.1555]], "relaxed_in": "r²SCAN+U+rVV10 (U = 1 eV on V)", "starting_structure": "a calculated one from the Materials Project"}, "values": {"electron_mass_mₑ": 40, "electron_masses_by_direction_mₑ": {"along b": 24, "at 2° from c": 40, "at 2° from the normal to the bc plane": "over 50"}, "electron_density_of_states_mass_mₑ": 9.4, "effective_density_of_conduction_states_at_300_K_per_cm3": 7.2e+20, "conduction_bottom_at": "Γ", "distance_to_the_next_conduction_band_of_its_spin_eV": 0.0, "distance_to_the_conduction_bottom_of_the_other_spin_eV": 1.26, "hole_mass_mₑ": 12, "hole_masses_by_direction_mₑ": {"at 8° from the normal to the bc plane": 8.0, "at 8° from c": 12, "along b": 19}, "hole_density_of_states_mass_mₑ": 4.9, "effective_density_of_valence_states_at_300_K_per_cm3": 2.7e+20, "valence_top_at": "zone-boundary point k = (0.5, 0, 0)", "distance_to_the_next_valence_band_of_its_spin_eV": 0.0, "distance_to_the_valence_top_of_the_other_spin_eV": 1.22}, "ground_state": {"method": "r²SCAN+U+rVV10", "program": "dft", "energy_above_hull_meV_per_atom": 0, "magnetic_order": "ferromagnetic", "kind_of_order_is_decided_in_this_method": false}, "notes_on_the_results": {"notes": ["Electrons, whose edge lies at Γ: 23.5 mₑ along b, 40.0 at 2° from c and 120 at 2° from the normal to the bc plane, with a harmonic mean of 39.6. Their density-of-states mass, that of one band with both spins which would hold as many carriers as all their valleys do, is 9.35 mₑ. At the edge's own wavevector, the next band of its spin lies 0.05 eV higher. Among the states within 0.1 eV of the edge, that vertical distance falls to zero. The other spin's edge lies about 1.26 eV higher.", "The gap of these bands, 1.84 eV, is well under HSE06's, 3.42, but HSE06 can overstate the gaps of such compounds, so either may be the nearer.", "The remaining notes are on the crystal's structure and ground state.", "The magnetic order is undecided, since the lowest states are too close to rank with confidence.", "The gap depends on the order: in r²SCAN+U+rVV10 and on the same k-points, another state, with opposed spins and no net moment, has a gap that is 0.07 eV wider."], "on_the_method": {"known_error": "We have no test on magnets or on crystals of molecules or on bands as narrow as its electrons' and holes', whose masses depend strongly on the functional and the U, and whose real carriers often hop as small polarons."}}, "run_times": {"this_property": ["r²SCAN+U+rVV10 single point with band energies, 5 runs (44 atoms, 96 k-points, spin-polarised): from 26 s (bands at 12 k-points) to 1.7 min (bands at 320 k-points) on 16 vCPUs (AMD EPYC), summing to 5.1 min.", "BoltzTraP2, band interpolation and Boltzmann transport (44 atoms, 6 bands, 156 irreducible k-points): 5 s on 4 vCPUs (AMD EPYC).", "Together these used 81 vCPU-minutes."]}}